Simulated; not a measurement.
{"formula": "CaNiN", "space_group": "P4_2/mmc", "property": "band gap", "method": {"name": "HSE06, without phonons or spin–orbit coupling", "program": "dft", "known_error": "In our tests on 44 magnetic insulators of 3d metals, HSE06 missed the measured gap, mostly an edge of absorption, by 0.7 eV on average, and was usually too wide."}, "notes": ["Whether the gap is direct is judged in the zone of the magnetic cell, which is 4 times as large as the crystal's primitive cell and folds its bands.", "HSE06 can open a false gap in a magnetic chalcogenide, pnictide or intermetallic compound of V, Cr, Fe, Co or Ni that is really a metal, or make a real gap far too wide: in one of our tests three times the measured one."], "caution": "The crystal's structure or ground state is in some doubt; see the notes after the results.", "structure": {"cell": {"a": 3.544, "c": 6.995}, "sites": [["Ca", "2e", 0, 0, 0.25], ["Ni", "2b", 0.5, 0.5, 0], ["N", "2c", 0, 0.5, 0]], "relaxed_in": "r²SCAN", "starting_structure": "a measured one from the Crystallography Open Database"}, "values": {"band_gap_eV": 0.69, "gap_type": "direct", "least_direct_gap_eV": 0.69, "sizes_of_the_largest_moments_within_atomic_spheres_μB": {"Ni": 0.73, "N": 0.3}}, "ground_state": {"method": "r²SCAN", "program": "dft", "energy_above_hull_meV_per_atom": 0, "band_gap_eV": 0.0, "magnetic_order": "antiferromagnetic"}, "notes_on_the_results": {"notes": ["The structure was relaxed as a metal's, since r²SCAN leaves it no gap.", "The remaining notes are on the crystal's structure and ground state.", "Only some starts reach its moments, and DFT often gives such a metal moments that the real one lacks, so this one's may not be real.", "The ground state's bands, in r²SCAN, touch or overlap only slightly, and that functional can close a real gap.", "Along its straight Ni–N chains the spins run two up and two down, with 0.50 μB within each Ni atom's sphere."]}, "run_times": {"this_property": ["HSE06 single point with band energies, 2 runs (24 atoms, 64 k-points, spin-polarised): 2.8 min (bands at 6 k-points) and 3.0 min (bands at 5 k-points) on 32 vCPUs (Intel Xeon).", "PBEsol+U single point (24 atoms, 8 k-points, spin-polarised): 32 s on 4 vCPUs (Intel Xeon).", "PBEsol+U single point, 2 runs (24 atoms, 8 k-points, spin-polarised): 6 to 7 s each on 16 vCPUs (Intel Xeon).", "PBEsol+U search for the lowest filling of the orbitals (24 atoms, 8 k-points, spin-polarised, light settings): 2.7 min on 4 vCPUs (Intel Xeon).", "HSE06 single point with band energies (24 atoms, 64 k-points, bands at 5 k-points, spin-polarised): 16 min on 32 vCPUs (Intel Xeon).", "Together these used 12 vCPU-hours."]}}